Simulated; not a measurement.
{"formula": "ScU3O10", "space_group": "P-1", "property": "electric field gradients and quadrupole couplings", "method": {"name": "r²SCAN+U (U = 1 eV on uranium)", "program": "dft", "known_error": "In our tests on 74 crystals, none a known magnet or with a U, 83 quadrupole couplings lay typically 10% from the measured ones, but small ones can be far off, and in four salts with nearly degenerate d orbitals Fe's Mössbauer splittings were mostly 1.6 to 3 times too large."}, "notes": ["The gradients are for atoms at rest. Vzz is the tensor's principal value of largest size. A coupling is the size of eQVzz/h, for the isotope's tabulated quadrupole moment Q (Stone, IAEA, INDC(NDS)-0833, 2021). A site's number counts its element's sites in the structure's order.", "Spin–orbit coupling is left out, which can move the gradients at and beside U. In our tests it moved some heavy elements' by next to nothing, and Bi's in Bi₂Se₃ by over half.", "The gradients are those of the magnetic state, whose order, uneven filling of the orbitals or slight distortion can give a site a gradient or an asymmetry that the structure's symmetry forbids. Where it makes a site's atoms differ, the largest is given. An NQR line leaves out the hyperfine field of that order, which would split it.", "The remaining notes are on the crystal's structure and ground state.", "The ground state's moments on uranium are the spins alone, without the orbital moments that spin–orbit coupling brings. The real moments on uranium, and their order, may be quite different, or they may vanish.", "In our tests on UO₂, CeO₂ and CeF₃, the gap in r²SCAN+U was about 1 to 3 eV too narrow (against the measured gaps in Chen and Kaltsoyannis, J. Phys. Chem. C 126, 11426, 2022; Lukens et al., Chemical Science, 2023; and Itoh et al., Journal of Luminescence, 2009).", "With spin–orbit coupling a gap in r²SCAN+U is usually too narrow, so it needn't be nearer the real one than the gap without.", "r²SCAN+U can choose the wrong magnetic order, or give one to a crystal that really has none."], "caution": "Some of these results are doubtful; see the notes after them.", "values": {"sites": {"Sc": {"Vzz_1e21_V_per_m2": -5.45, "asymmetry": 0.98, "isotope": "45Sc", "quadrupole_coupling_size_MHz": 29.0, "highest_NQR_line_MHz": 5.57}, "U1": {"Vzz_1e21_V_per_m2": null}, "U2": {"Vzz_1e21_V_per_m2": null}, "O1": {"Vzz_1e21_V_per_m2": 1.47, "asymmetry": 0.67, "isotope": "17O", "quadrupole_coupling_size_MHz": 0.911, "highest_NQR_line_MHz": 0.254}, "O2": {"Vzz_1e21_V_per_m2": 3.92, "asymmetry": 0.02, "isotope": "17O", "quadrupole_coupling_size_MHz": 2.43, "highest_NQR_line_MHz": 0.729}, "O3": {"Vzz_1e21_V_per_m2": 3.59, "asymmetry": 0.02, "isotope": "17O", "quadrupole_coupling_size_MHz": 2.22, "highest_NQR_line_MHz": 0.666}, "O4": {"Vzz_1e21_V_per_m2": -3.06, "asymmetry": 0.8, "isotope": "17O", "quadrupole_coupling_size_MHz": 1.89, "highest_NQR_line_MHz": 0.518}, "O5": {"Vzz_1e21_V_per_m2": -2.65, "asymmetry": 0.13, "isotope": "17O", "quadrupole_coupling_size_MHz": 1.64, "highest_NQR_line_MHz": 0.49}}}, "structure": {"cell": {"a": 5.56, "b": 5.631, "c": 7.682, "alpha": 70.46, "beta": 70.75, "gamma": 72.84}, "sites": [["Sc", "1a", 0, 0, 0], ["U", "1b", 0, 0, 0.5], ["U", "2i", 0.4688, 0.5471, 0.2339], ["O", "2i", 0.1064, 0.8988, 0.2484], ["O", "2i", 0.2325, 0.327, 0.3494], ["O", "2i", 0.2942, 0.2373, 0.868], ["O", "2i", 0.3056, 0.6867, 0.9599], ["O", "2i", 0.3228, 0.7057, 0.5372]], "relaxed_in": "r²SCAN+U (U = 1 eV on uranium)", "starting_structure": "a guess, made by putting other elements into another crystal's structure, and relaxing or resizing it with learned potentials"}, "ground_state": {"method": "r²SCAN+U", "program": "dft", "energy_above_hull_meV_per_atom": 0, "magnetic_order": "antiferromagnetic", "kind_of_order_is_decided_in_this_method": false}, "notes_on_the_results": {"notes": ["In 10²¹ V/m², Vzz comes out as −58.0 (asymmetry 0.51) at U1 and +45.2 (asymmetry 0.14) at U2. That isn't given as a value, since the f shell may be partly filled, and this calculation can't be relied on for which of its orbitals are filled.", "Where the asymmetry is near 1, Vzz's sign and axis say little.", "The remaining notes are on the crystal's structure and ground state.", "The magnetic order is undecided, since the lowest states are too close to rank with confidence.", "The electrons with a U may settle in several states, and this is the lowest that a search found in this cell."]}, "run_times": {"this_property": ["r²SCAN+U single point with electric field gradients (28 atoms, 96 k-points, spin-polarised): 92 s on 16 vCPUs (AMD EPYC)."]}}